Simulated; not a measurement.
{"formula": "InAl3P4", "space_group": "P-43m", "property": "a dopant's or impurity's charge states, levels and formation energy", "of": {"defect": "Ge on In's site"}, "series": ["Guests on In's site in InAl3P4 (P-43m)", "Ge on In's site in different crystals"], "results": {"r²SCAN": {"method": {"name": "r²SCAN supercell at one k-point, searched from several starting structures in PBEsol, corrected for its size, and set against HSE06's band edges, with the energies of the states that are stable or nearly so from a larger supercell of 96 atoms", "program": "VASP 6.6.1 for the supercells and the alignment of the band edges, and our DFT code for the host's permittivities, gap in HSE06 and competing phases, with our own scripts for the search, the relaxations and the size correction", "known_error": "As it's run here, 16 levels of single donors were 0.12 eV from measured ones on average, or 39% of their mean depth. It gave no value for 4 more, which may be the harder ones. The tests of the method as it's run here weren't blind: the calculation, and our rules for which values count, were refined after results on those cases had been seen, though nothing was fitted to them. With earlier builds and no larger supercell, a blind test missed our pass mark on 20 donors, whose depths were 0.15 eV from measured ones on average (75% of the mean depth). Formation energies were checked only for 8 interstitial 3d metals in Si, and were 0.43 eV (16%) from measured ones on average, and mostly too low.", "formation_energies": "They are VASP's, all lowered by 0.02 eV, which is our DFT code's difference from it on single points at a charge of +1, each with its own elements. That is because VASP's PAW files here are lighter."}, "values": {"host_band_gap_in_HSE06_eV": 2.4, "stable_charges": [1, 0], "further_charges_may_be_stable": true, "transition_levels": [{"charges": "+1/0", "above_valence_band_eV": null, "below_conduction_band_eV": null}], "formation_energy_with_fermi_level_at_valence_band_top_eV": {"+1": -1.24, "0": null, "-1": 3.36}, "formation_energy_with_fermi_level_in_mid_gap_eV": -0.04, "growth_for_these_energies": {"favours_the_defect": "most", "chemical_potentials_from_elements_at_0_K_eV": {"Ge": 0.0, "In": -0.71}, "in_equilibrium_with": ["the phases into which the crystal would decompose, in its place", "solid GeP from the Materials Project", "solid InP from the Materials Project"]}, "unpaired_electrons": {"+1": 0, "0": 1}}, "bader_charges": {"method": "Bader's partition of r²SCAN's density in our DFT code, on VASP's structures and spins, in units of e. They are usually much smaller than formal charges.", "by_the_cell's_charge": {"+1": {"guest": 0.79, "atom_that_it_replaces": 0.95, "nearest_neighbours": [{"element": "P", "count": 4, "mean_charge": -1.68, "in_the_perfect_crystal": -1.89}]}}}, "second_code": {"method": "Our DFT code repeated the stable states in r²SCAN as single points on VASP's structures and spins, with its own PAW files and its own energies of the elements. It then searched each for a lower electronic state, with the spin free and the atoms held. The structures, the band edges, any change in a larger supercell and any hydrogen-like estimate are taken from the first calculation, so those aren't checked. For a localised carrier only the closed shell at its structure was repeated, since its energy is taken from that.", "formation_energy_from_the_elements_in_mid_gap": {"VASP_eV": 0.69, "dft_eV": 0.67, "difference_as_percent": -2.3}, "search_by_charge": {"+1": "It found no state more than 0.05 eV lower."}}}, "HSE06": {"method": {"name": "HSE06 supercell at one k-point, with the atoms relaxed from where r²SCAN left them after a search in PBEsol, and corrected for its size, with r²SCAN's changes of energy in a larger supercell of 96 atoms", "program": "Our DFT code, after the semilocal runs in VASP 6.6.1, with our own scripts for the search, the relaxations and the size correction", "known_error": "As it's run here, 19 levels of single donors were 0.10 eV from measured ones on average, or 32% of their mean depth. It gave no value for 1 more, which may be the harder ones. The tests of the method as it's run here weren't blind: the calculation, and our rules for which values count, were refined after results on those cases had been seen, though nothing was fitted to them. With an earlier build of VASP, no larger supercell and the atoms held, a blind test missed our pass mark on 20 donors, whose depths were 0.13 eV from measured ones on average (59% of the mean depth)."}, "values": {"host_band_gap_eV": 2.4, "stable_charges": [1, 0], "further_charges_may_be_stable": true, "transition_levels": [{"charges": "+1/0", "above_valence_band_eV": 2.15, "below_conduction_band_eV": 0.26}]}}, "DD-RSH-CAM": {"method": {"name": "DD-RSH-CAM supercell at one k-point, with the atoms relaxed from where r²SCAN left them after a search in PBEsol, and corrected for its size, with r²SCAN's changes of energy in a larger supercell of 96 atoms", "program": "Our DFT code, after the semilocal runs in VASP 6.6.1, with our own scripts for the search, the relaxations and the size correction", "known_error": "As it's run here, 20 levels of single donors were 0.15 eV from measured ones on average, or 50% of their mean depth, and mostly too deep. The tests of the method as it's run here weren't blind: the calculation, and our rules for which values count, were refined after results on those cases had been seen, though nothing was fitted to them. With an earlier build of VASP, no larger supercell and the atoms held, a blind test missed our pass mark on 17 donors, whose depths were 0.19 eV from measured ones on average (79% of the mean depth)."}, "values": {"host_band_gap_eV": 2.55, "stable_charges": [1, 0], "further_charges_may_be_stable": true, "transition_levels": [{"charges": "+1/0", "above_valence_band_eV": 2.25, "below_conduction_band_eV": 0.29}]}}}, "formation_energy_from_the_elements_in_mid_gap": {"about": "The guest comes from its element at 0 K, and any atom that it replaces returns to its own, so no compound limits their chemical potentials. The Fermi level is in the middle of HSE06's gap, and each method has its own lowest charge there. The elements have r²SCAN's structures and magnetic orders in each method, but for weak moments and moves worth under 0.05 eV, and any change that r²SCAN found in a larger supercell is added in each. Unless it's noted otherwise, the r²SCAN and rev-vdW-DF2 values are VASP's, shifted by our DFT code's difference from it on single points in r²SCAN. The HSE06 value comes from the same code and supercells as its levels, with no dispersion forces. The rev-vdW-DF2 value comes from single points in VASP on r²SCAN's structures and spins, at each charge within 0.5 eV of the lowest in r²SCAN. HSE06's and rev-vdW-DF2's formation energies haven't been checked against measurements.", "r²SCAN": {"program": "VASP, shifted towards our DFT code", "charge": 1, "energy_eV": 0.67}, "HSE06": {"program": "our DFT code", "charge": 1, "energy_eV": 0.59, "by_charge_with_fermi_level_at_valence_band_top_eV": {"+1": -0.61, "0": 1.53}}, "rev-vdW-DF2": {"program": "VASP, shifted towards our DFT code", "charge": 1, "energy_eV": 0.38}, "agreement": {"on_the_sign": "they agree", "spread_eV": 0.29, "spread_as_percent_of_the_mean_size": 53}}, "explaining_quantities": {"about": "These are for the first supercell, and the charges that came out stable, except those whose energy is only an estimate. Each functional relaxes from the last one's structure, and stops once it's predicted to gain under 8 meV more (16 in r²SCAN, after its first step), so distances may be a few hundredths of an Å off its own minimum, or still the last one's. One k-point can split bonds that should be equal, by as much as 6% for a soft centre in a narrow gap, and so a splitting of that size doesn't show a real distortion. A guest's move off its site may be false too. Orbitals are Kohn–Sham ones at the supercell's one k-point, which misses the band edges, and count from that functional's own valence-band top with no correction for the cell's charge, so they aren't transition levels. The nearest atoms needn't all be bonded.", "host_band_edges_on_r²SCAN's_structure_with_the_mean_potentials_aligned": {"r²SCAN": {"valence_band_top_eV": 0.0, "conduction_band_bottom_eV": 2.06}, "HSE06": {"valence_band_top_eV": -0.28, "conduction_band_bottom_eV": 2.12}}, "host_static_permittivity_in_r²SCAN_principal_values": [10.2, 10.2, 10.2], "r²SCAN": {"moments_and_shares": "within VASP's atomic spheres", "nearest_atoms_of_the_replaced_atom_Å": {"P": [2.52, 2.52, 2.52, 2.52]}, "by_charge": {"+1": {"no_atom_moved_in_this_functional": true, "nearest_atoms_Å": {"P": [2.35, 2.36, 2.36, 2.36]}, "guest_off_its_site_Å": 0.01, "largest_move_of_a_host_atom_Å": 0.17, "the_cell's_moment_μB": 0, "highest_filled_orbital": {"eV": -0.46, "percent_on_the_guest": 0}, "lowest_empty_orbital": {"percent_on_the_guest": 29}}, "0": {"is_settled": false, "nearest_atoms_Å": {"P": [2.45, 2.46, 2.46, 2.46]}, "guest_off_its_site_Å": 0.0, "largest_move_of_a_host_atom_Å": 0.07, "percent_of_the_trapped_carrier_on_the_guest": 32}}}, "HSE06": {"moments_and_shares": "Hirshfeld's and Voronoi's, in our DFT code", "nearest_atoms_of_the_replaced_atom_Å": {"P": [2.52, 2.52, 2.52, 2.52]}, "by_charge": {"+1": {"nearest_atoms_Å": {"P": [2.36, 2.36, 2.36, 2.36]}, "guest_off_its_site_Å": 0.02, "largest_move_of_a_host_atom_Å": 0.16, "the_cell's_moment_μB": 0, "highest_filled_orbital": {"eV": -0.5, "percent_on_the_guest": 0}, "lowest_empty_orbital": {"eV": 2.53, "percent_on_the_guest": 9}}, "0": {"nearest_atoms_Å": {"P": [2.43, 2.43, 2.43, 2.44]}, "guest_off_its_site_Å": 0.01, "largest_move_of_a_host_atom_Å": 0.09, "the_cell's_moment_μB": 1, "moment_on_the_guest_μB": 0.14, "highest_filled_orbital": {"eV": 2.08, "percent_on_the_guest": 14}, "lowest_empty_orbital": {"eV": 2.57, "percent_on_the_guest": 10}}}}, "DD-RSH-CAM": {"moments_and_shares": "Hirshfeld's and Voronoi's, in our DFT code", "nearest_atoms_of_the_replaced_atom_Å": {"P": [2.52, 2.52, 2.52, 2.52]}, "by_charge": {"+1": {"nearest_atoms_Å": {"P": [2.36, 2.36, 2.36, 2.37]}, "guest_off_its_site_Å": 0.02, "largest_move_of_a_host_atom_Å": 0.17, "the_cell's_moment_μB": 0, "highest_filled_orbital": {"eV": -0.5, "percent_on_the_guest": 0}, "lowest_empty_orbital": {"eV": 2.72, "percent_on_the_guest": 8}}, "0": {"nearest_atoms_Å": {"P": [2.41, 2.41, 2.41, 2.42]}, "guest_off_its_site_Å": 0.02, "largest_move_of_a_host_atom_Å": 0.12, "the_cell's_moment_μB": 1, "moment_on_the_guest_μB": 0.12, "highest_filled_orbital": {"eV": 2.14, "percent_on_the_guest": 11}, "lowest_empty_orbital": {"eV": 2.76, "percent_on_the_guest": 8}}}}}, "structure": {"host": {"relaxed_in": "r²SCAN", "relaxed_by": "our DFT code", "cell": {"a": 5.579}, "sites": [["In", "1a", 0, 0, 0], ["Al", "3c", 0, 0.5, 0.5], ["P", "4e", 0.261, 0.261, 0.261]], "starting_structure": "an ordered model of a disordered alloy, made by putting other elements into a structure from the Materials Project or the Crystallography Open Database and relaxing it with the learned potential PET-OMat"}, "defect_in_r²SCAN": {"supercell_vectors_Å": [[-5.579, -5.579, 5.579], [-5.579, 5.579, 5.579], [-5.579, 0.0, -11.159]], "the_16_nearest_atoms_from_the_guest_by_charge_Å": {"+1": [["P", -1.36, 1.36, -1.35], ["P", 1.36, 1.36, 1.36], ["P", -1.36, -1.36, 1.36], ["P", 1.37, -1.36, -1.36], ["Al", -0.03, -2.76, -2.77], ["Al", 0.04, -2.76, 2.76], ["Al", -2.77, -2.77, -0.04], ["Al", -2.77, -0.03, -2.77], ["Al", 2.77, -2.77, 0.04], ["Al", -0.03, 2.76, 2.78], ["Al", 0.03, 2.76, -2.78], ["Al", 2.78, -0.04, 2.77], ["Al", -2.77, 2.77, 0.03], ["Al", 2.78, 2.77, -0.04], ["Al", -2.77, 0.04, 2.78], ["Al", 2.77, 0.03, -2.78]], "0, not settled": [["P", -1.42, -1.41, 1.42], ["P", -1.42, 1.42, -1.41], ["P", 1.41, 1.43, 1.42], ["P", 1.42, -1.42, -1.42], ["Al", -0.01, -2.77, -2.77], ["Al", -2.77, 0.0, -2.77], ["Al", 0.01, -2.77, 2.77], ["Al", 2.77, 0.0, 2.77], ["Al", -2.77, -2.77, -0.01], ["Al", 0.01, 2.77, -2.77], ["Al", 2.78, -2.77, 0.01], ["Al", -2.77, 0.02, 2.78], ["Al", -0.01, 2.78, 2.78], ["Al", 2.77, 0.02, -2.78], ["Al", 2.78, 2.78, -0.01], ["Al", -2.78, 2.78, 0.02]]}}}, "notes": {"on all the methods": ["Charges from +1 to −1 were calculated, in a supercell of 48 atoms whose images lie 9.7 Å apart. There, at one mean-value k-point, away from Γ, VASP relaxed 21 defect structures with PBEsol, and then, with r²SCAN, the best at each charge that the defect held. A relaxation stops, often at its first step in the second functional, once it is predicted to gain under 4 meV more in the first or 8 meV in the second (16 after its first step), and that gain is counted. One that runs out of steps may have up to 50 meV left. The size correction (after Kumagai and Oba) uses a static permittivity of 10.2. Of the structures in PBEsol, 12 began from random distortions, at charges of +1, 0 and −1. Where PBEsol left other forms near the best there, the lowest few were relaxed in r²SCAN too. That stage found no clearly lower state that is counted.", "Only the nearest neighbours are listed, so longer bonds may be left out.", "Every value leaves out spin–orbit coupling, which in r²SCAN narrows the host's gap by 0.04 eV (2%).", "The host was relaxed with its symmetry kept. On a coarser k-mesh that both codes took, VASP's gap with the supercell's PAW files differs from our DFT code's in HSE06 by +0.001 eV (+0.1%), and in DD-RSH-CAM by +0.004 eV (+0.1%).", "DD-RSH-CAM's share of exact exchange comes from the electronic permittivity in r²SCAN, and wasn't made self-consistent. Fitted to the screening in the random-phase approximation on r²SCAN's bands, its inverse range is 1.23 Å⁻¹.", "The search can still miss a lower structure. In 91 settled defects of a random sample, twelve further random starting structures at each charge that they held lowered the least energy at some Fermi level by over 0.1 eV in 11, in r²SCAN's first supercell. The median of those falls was 0.4 eV (17% of the gap), and the largest 1.9 eV. Counting unstable charges too, 27 of 424 states fell by over 0.1 eV. This record's values include no such further random structures.", "To scale any error here, 0.1 eV is 4.2% of this crystal's gap in HSE06. The tests and other runs of ours that the methods' notes cite mostly used earlier builds of the programs."], "on r²SCAN": ["Aligned by the mean electrostatic potential, HSE06's valence-band top lies 0.28 eV below r²SCAN's, and its conduction-band bottom 0.06 eV above r²SCAN's, whose gap is 2.06 eV with the supercell's settings. Unless it is said below, a deep level stays put while those edges move, so its depth changes by that edge's shift.", "With r²SCAN, VASP also relaxed the states that are stable or nearly so in a larger supercell, of 96 atoms whose images lie 13.7 Å apart, and corrected them likewise. That changed their energies by +0.04 eV at +1, 0.00 eV at 0, −0.04 eV at 0 with the electron trapped and −0.04 eV at −1. The results include those changes, while the structures and the relaxation that follows a capture are the first cell's. Any other charge takes the change of the nearest one that was repeated without a trapped carrier. Counting from the valence-band top, the first cell alone gave (+1/0) at 1.99 eV. Not all of that is settled.", "It isn't known whether the defect can turn negative.", "At a charge of +1, it has 4 P at 2.36 Å, where In had 4 P at 2.52 Å. At a charge of 0 the defect has the localised electron. 32% of its orbital is on one Ge, with 42% in all on four P nearby. The Ge's 4 bonds to P, of 2.36 Å, lengthen by 0.10 Å.", "These energies put the crystal 12 meV per atom above its competing phases of other formulas, which is within the functional's error, so it is taken as level with them, which narrows the chemical potentials' range or fixes them.", "The following capture's numbers are only for information, and aren't settled, since the energy of one of its two charges isn't. At a charge of 0 the defect can capture a hole from the valence-band top, which frees 1.92 eV. The atoms then move, by 1.5 amu^½ Å in mass-weighted distance, and give 0.31 eV to phonons, so the emission peaks at 1.61 eV. Of that relaxation, 0.06 eV is the correction for the cell's size, mostly for the ions' polarisation beyond it. The motion and its forces are only those within the cell. By the forces that set off that motion, the phonons' mean energy is 42 meV, and so the Huang–Rhys factor is 7.3. That makes the band 0.27 eV wide at half its height in the cold, and 0.33 eV at 300 K. The two states' parabolas cross 2.1 eV up, which is the classical barrier to capture without light. Any error in HSE06's gap passes into these energies.", "At a charge of 0 the electron is loosely trapped. In our tests such ones came out up to 1.1 eV deeper than in HSE06, so that charge's energy and levels aren't settled.", "These numbers aren't settled, and are only for information. With the Fermi level at the valence-band top, the formation energy came out at 0.68 eV at a charge of 0. A localised carrier's energy is from an orbital of the distorted cell without it, and moves with its band edge from r²SCAN to HSE06. Counted from the valence-band top, the runs put the level (+1/0) at 1.92 eV.", "With the Fermi level less than 1.24 eV above the valence-band top its energy is below zero, so it would form until it had pushed the Fermi level back.", "HSE06 often makes so wide a gap too narrow, by a few tenths of an eV or, in the widest, by over 2 eV, so levels may lie further from one edge or both than is given, and one just inside the true gap may be missed. The edges' error also passes into the formation energies of charged states, and of those with a shallow or localised carrier.", "The chemical potentials rest on energies at 0 K in r²SCAN, by our DFT code, of the elements, the host and any competing phases, each relaxed within its symmetry and searched for lower magnetic states in small cells. Those phases were picked from lists of known and predicted crystals by earlier calculations and learned potentials' estimates, so one may have been missed. Unmeasured cells that seem to be only the host with a little of the guest weren't counted.", "The formation energy depends only on the difference between the two chemical potentials, and other pairs may give the same."], "on HSE06": ["Our DFT code then relaxed the perfect cell and four of the defect's structures in HSE06, on the same lattice. The perfect cell's atoms moved by up to 0.01 Å, which gained 0.00 eV, and the defect's structures were given the same moves beforehand. The valence-band top and the gap of 2.40 eV are HSE06's by our DFT code for the crystal's own cell, whose atoms were relaxed likewise, but on a k-mesh and with its symmetry kept. That hardly changed the gap.", "At each structure's end our DFT code searched for a lower electronic state, with the net spin free. The atoms were held in that search, so it can miss a state that is lower only once they have moved. For the states that count it found none more than 0.03 eV lower.", "With r²SCAN, VASP also relaxed the states that are stable or nearly so in a larger supercell, of 96 atoms whose images lie 13.7 Å apart, and corrected them likewise. That changed their energies by +0.04 eV at +1, −0.04 eV at 0 and −0.04 eV at −1. HSE06 wasn't run in that cell, and its energies at those charges are given the same changes. Any other charge takes the change of the nearest one that was repeated without a trapped carrier. Where its own electron is spread and not trapped, that state takes the change of the one without it.", "No negative state was found to be stable in the gap (but no starting structure put a second electron into the first one's distortion).", "Counting from the valence-band top, the study from r²SCAN's energies, in the same gap, has (+1/0) at 1.92 eV. That study's energy at a charge of 0 isn't plain r²SCAN's, whose self-interaction tends to spread a carrier. The trapped electron's energy is taken from its orbital, as calculated in the same structure without that carrier. Not all of that study's levels are settled.", "At a charge of +1, it has 4 P at 2.36 Å, where In had 4 P at 2.52 Å. At a charge of 0, with one unpaired electron and 51% of the atoms' spin on one Ge and four P, it has 4 P at 2.43 Å, where In had 4 P at 2.52 Å.", "The defect's own relaxation in HSE06 gained 0.01 eV at +1, 0.02 eV at 0 and 0.00 eV at −1. With self-interaction taken out, the study in r²SCAN traps an electron 0.48 eV from the conduction-band bottom, at a charge of 0. Methods can differ by half an eV or more on such a carrier, even on one structure.", "Of that relaxation, 0.06 eV is the correction for the cell's size, mostly for the ions' polarisation beyond it. The motion and its forces are only those within the cell. By the forces that set off that motion, the phonons' mean energy is 43 meV, and so the Huang–Rhys factor is 5.1. That makes the band 0.23 eV wide at half its height in the cold, and 0.28 eV at 300 K. The two states' parabolas cross 4.2 eV up, which is the classical barrier to capture without light. Any error in HSE06's gap passes into these energies. Stiff modes rule the phonons' mean energy, so the Huang–Rhys factor is a lower bound. This hybrid's light, as it's calculated here, wasn't checked against measurement.", "HSE06 often makes so wide a gap too narrow, by a few tenths of an eV or, in the widest, by over 2 eV, so levels may lie further from one edge or both than is given, and one just inside the true gap may be missed."], "on DD-RSH-CAM": ["Our DFT code then relaxed the perfect cell and four of the defect's structures in DD-RSH-CAM, on the same lattice. The perfect cell's atoms hardly moved. The valence-band top and the gap of 2.55 eV are DD-RSH-CAM's by our DFT code for the crystal's own cell, whose atoms were relaxed likewise, but on a k-mesh and with its symmetry kept. That hardly changed the gap. DD-RSH-CAM's share of exact exchange falls from 100% at short range to 13% at long range, which is the inverse of the crystal's electronic permittivity, and is half way between at 0.4 Å.", "At each structure's end our DFT code searched for a lower electronic state, with the net spin free. The atoms were held in that search, so it can miss a state that is lower only once they have moved. For the states that count it found none more than 0.03 eV lower.", "With r²SCAN, VASP also relaxed the states that are stable or nearly so in a larger supercell, of 96 atoms whose images lie 13.7 Å apart, and corrected them likewise. That changed their energies by +0.04 eV at +1, −0.04 eV at 0 and −0.04 eV at −1. DD-RSH-CAM wasn't run in that cell, and its energies at those charges are given the same changes. Any other charge takes the change of the nearest one that was repeated without a trapped carrier. Where its own electron is spread and not trapped, that state takes the change of the one without it.", "No negative state was found to be stable in the gap (but no starting structure put a second electron into the first one's distortion).", "Counting from the valence-band top, the study from r²SCAN's energies, in HSE06's gap of 2.4 eV, has (+1/0) at 1.92 eV. That puts (+1/0) 0.48 eV below HSE06's conduction-band bottom. That study's energy at a charge of 0 isn't plain r²SCAN's, whose self-interaction tends to spread a carrier. The trapped electron's energy is taken from its orbital, as calculated in the same structure without that carrier. Not all of that study's levels are settled.", "At a charge of +1, it has 4 P at 2.36 Å, where In had 4 P at 2.52 Å. At a charge of 0, with one unpaired electron and 41% of the atoms' spin on one Ge and four P, it has 4 P at 2.41 Å, where In had 4 P at 2.52 Å.", "The defect's own relaxation in DD-RSH-CAM gained 0.00 eV at +1, 0.00 eV at 0 and 0.02 eV at −1. With self-interaction taken out, the study in r²SCAN traps an electron 0.48 eV from the conduction-band bottom, at a charge of 0. Methods can differ by half an eV or more on such a carrier, even on one structure.", "Of that relaxation, 0.05 eV is the correction for the cell's size, mostly for the ions' polarisation beyond it. The motion and its forces are only those within the cell. By the forces that set off that motion, the phonons' mean energy is 45 meV, and so the Huang–Rhys factor is 3.3. That makes the band 0.19 eV wide at half its height in the cold, and 0.23 eV at 300 K. The two states' parabolas cross 7.5 eV up, which is the classical barrier to capture without light. Any error in DD-RSH-CAM's gap passes into these energies. Stiff modes rule the phonons' mean energy, so the Huang–Rhys factor is a lower bound. This hybrid's light, as it's calculated here, wasn't checked against measurement."]}, "run_times": ["HSE06 single point, with a search for lower states, in our DFT code, 2 runs (48 atoms): 34 to 54 s each on 8 vCPUs (AMD EPYC).", "HSE06 relaxation, with a search for lower states, in our DFT code, 5 runs (48 atoms): 34 to 253 s each on 8 vCPUs (AMD EPYC, Intel Xeon).", "HSE06 band edges of the host in our DFT code, 2 runs (8 atoms): 5 to 9 s each on 16 vCPUs (AMD EPYC).", "HSE06 relaxation of the host's own cell in our DFT code (8 atoms): 13 s on 8 vCPUs (AMD EPYC).", "DD-RSH-CAM single point, with a search for lower states, in our DFT code, 2 runs (48 atoms): 44 to 67 s each on 8 vCPUs (AMD EPYC).", "DD-RSH-CAM relaxation, with a search for lower states, in our DFT code, 5 runs (48 atoms): 33 to 624 s each on 8 vCPUs (AMD EPYC, Intel Xeon).", "DD-RSH-CAM band edges of the host in our DFT code, 2 runs (8 atoms): 6 to 10 s each on 16 vCPUs (AMD EPYC).", "DD-RSH-CAM relaxation of the host's own cell in our DFT code (8 atoms): 36 s on 8 vCPUs (Intel Xeon).", "HSE06 single point of a reference in our DFT code, 2 runs (1 to 2 atoms): 15 to 16 s each on 8 vCPUs (AMD EPYC).", "r²SCAN single point, with a search for lower states, in our DFT code, 3 runs (48 atoms): 22 to 28 s each on 8 vCPUs (AMD EPYC).", "r²SCAN single point of a reference in our DFT code, 2 runs (1 to 2 atoms): 4 s each on 8 vCPUs (AMD EPYC)."]}